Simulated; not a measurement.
{"step": "Rh(cod)(Cp)* → Rh(cod)* + (Cp)*", "covered_by": "NH*, 9 in the cell, or 5.7 a nm²", "abbreviations": {"cod": "1,5-cyclooctadiene, C8H12", "Cp": "cyclopentadienyl, C5H5"}, "face": "Rh(111)", "about": "Part of a network of reactions for the thermal atomic layer deposition of Rh on itself. The slab was cut from the crystal at rev-vdW-DF2's lattice (a = 3.811 Å), and is 6.6 Å thick, with its lowest 50% of atoms held. In rev-vdW-DF2's tests of this slab with Cl, CO and an adatom, a finer k-mesh than the energies' moved an energy of adsorption by up to 0.01 eV (0.6%), a wider cell (where the site was the same) by 0.04 eV (2.1%), and more held layers by 0.06 eV (3.0%), where the percentages are of those energies' mean size. The clean slab has no moment in rev-vdW-DF2, but r²SCAN+rVV10 has a magnetic state that is 3 meV an atom lower, which isn't used.", "method": "Plane-wave PAW DFT in our DFT code. rev-vdW-DF2 made the structures and vibrations, from starts that learned potentials proposed, and r²SCAN+rVV10, optB88-vdW and RPBE are single points on those structures. optB88-vdW is close kin to rev-vdW-DF2, so their agreement shows little. RPBE has no dispersion, so it binds large fragments too weakly, to the slab and to each other. A star marks what is adsorbed. Energies are electronic, with no zero-point energy unless they say so. PET-MAD ran with D3 dispersion. The slab is Rh100, with its lowest 50 atoms held, in a cell of 1.57 nm² by 27.5 Å, with a dipole correction. Its k-mesh is 2×2 shifted for structures and 3×3 for energies, which are extrapolated from a Gaussian smearing of 0.2 eV. Each energy had a search for lower electronic states. rev-vdW-DF2's also tested for a magnet, and the other methods have spin only where it found one. In a bond or a structure the slab's atoms are marked (s) and the layer's (l), and z is from the slab's highest atom under the layer alone. Atoms count as bonded within 1.22 times the sum of their covalent radii plus 0.1 Å, and hollows of different stacking aren't told apart. Wavenumbers are with the slab held still, so by the reduced mass the stretch of a bond to one of its atoms is too low, by up to about half where that atom is much the lighter. The layer is held still too, so the stretch of a heavy atom's bond to one of its light atoms can be several times too low. The layer's copies are spectators, and whatever the equation names is added to them. Every structure has that same count, which stay whole on the slab but are arranged anew, and its energy is taken against the layer alone, as its own search arranged it, which needn't be the lowest way. What is added can squeeze the spectators into the rest of a small cell, which can cost more than on a wide face at this coverage. Only a metal atom that is added, bare or in a complex, may bond to spectators, and not if one of its ligands is their like. Any other bond to one counts as another species, and so as another step. Whether such a layer would form, or last at a process's temperature, isn't tested here. Each reactant and product is at its lowest found, in a cell of its own with the whole layer. But Rh(cod)(Cp)* was sought by landing the free molecule, so a lower form may lie behind a barrier. A path may pass through such a form, and the values still count from the given one.", "the_layer_alone_in_rev-vdW-DF2": {"copies_by_their_bonds": {"N to 3 Rh": 9}}, "search": "The learned potential PET-MAD began 64 scans, tried tops in 256 further arrangements of the spectators, and refined the lowest. DFT tried 2 of its lowest paths, and a lower one may exist. Moves between sites, of the spectators too, are taken to be faster than the step.", "known_errors": ["Against 15 barriers of small molecules on Ru, Rh, Ir and NiAl, derived from measurements (three are those of functionals that match molecular beams, one of them RPBE), the mean absolute error was 0.41 eV (46% of the mean size) in rev-vdW-DF2, 0.50 (55%) in r²SCAN+rVV10, 0.35 (39%) in optB88-vdW and 0.16 (18%) in RPBE. On average rev-vdW-DF2 put the 7 from the gas 0.56 eV (77%) too low, the 5 splittings on the surface 0.29 eV (31%) too low and the 3 recombinations 0.28 eV (22%) too high. In rev-vdW-DF2, 29 differences between them of over 0.2 eV (0.87 on average) were 58% off, and 86% had the right sign. So rev-vdW-DF2 missed our pass mark (0.2 eV and 25%, with differences under 50% off and 85% right in sign). RPBE met it. Trends between faces are barely tested. No measured case had a halogen, a precursor or a large ligand, or was on Mo or a silicide.", "In all 26 whole reactions that were checked against tabulated enthalpies (of metal halides, carbonyls and RuO₄), all four methods put the way from the gaseous precursor to the film too far uphill, by a mean 1.6 to 1.9 eV a molecule (47% to 57% of the mean size). Their spread doesn't show this error, and how it's shared among the steps is unknown.", "That check is of clean faces. Among spectators only two values were checked, water's binding among O on Ru and CO's barrier to burning among O on Rh (with 0.44 of a layer, against the measured 0.5), and the mean absolute error was 0.18 eV (20% of the mean size) in rev-vdW-DF2, 0.33 (37%) in r²SCAN+rVV10, 0.18 (21%) in optB88-vdW and 0.27 (30%) in RPBE. These are too few for a pass.", "A lower arrangement may exist. A fragment that is no step's reactant has seldom had such a start.", "Of 161 random states and tops on covered faces, a search twice as long from another seed found one lower by over 0.1 eV for 29 (18%), by 1.12 eV at most, and only a higher one for 25. It found one for 1 of the 2 that had none.", "In 14 random cases with no spin in the narrower cells, VASP's r²SCAN+rVV10 gave the saddles' heights over their two ends within 0.008 eV of this program's on average (1.0% of their mean size), and 0.04 eV at worst."], "outcome": "The top is a saddle that was converged on DFT's forces, with a negative curvature along its mode. DFT relaxations from its two sides gave the structures before and after it. Those could stop at 0.05 eV/Å, so either may be a shelf and no true minimum.", "top_above_the_reactants_eV": {"covered": {"r²SCAN+rVV10": 2.33, "optB88-vdW": 2.31, "RPBE": 3.04}}, "top_above_the_free_molecule_eV": {"covered": {"r²SCAN+rVV10": 1.06, "optB88-vdW": 1.07, "RPBE": 3.32, "signs": "agree"}}, "rates": {"about": "By transition-state theory, at kT/h over the highest in free energy of the top and the two sides, with no tunnelling, diffusion or count of equivalent paths. Where two fragments meet, a constant is per site, and is to be multiplied by both coverages. The adsorbate's atoms vibrate harmonically on a rigid slab, with imaginary modes and those under 50 cm⁻¹ raised to that, which understates the entropy of what is loosely bound. They leave out the layer's own vibrations and the entropy of its arrangements. The products apart have no energy here, so no rise to them is counted.", "°C": [200, 300, 400], "forward": {"rev-vdW-DF2_zero_point_change_to_the_top_eV": -0.07, "rev-vdW-DF2_prefactor_over_the_top_at_300_°C_per_s": "4.0e+12", "log10_rate_constant_per_s": {"rev-vdW-DF2": [-12.4, -8.0, -4.9], "r²SCAN+rVV10": [-11.6, -7.3, -4.3], "optB88-vdW": [-11.4, -7.1, -4.1], "RPBE": [-19.2, -13.6, -9.6], "range": [7.8, 6.5, 5.5], "range_without_RPBE": [1.0, 0.9, 0.8]}}, "from_the_gas": {"about": "Of an ideal gas that is trapped at every collision, and then either leaves or takes this step, on 15 sites a nm². It assumes a free way to where the path begins, which may be a ready hole in the layer, so the real chance may be orders of magnitude lower.", "collisions_per_site_and_s_at_10_Pa": [4900.0, 4400.0, 4100.0], "log10_chance_per_collision_if_the_way_in_is_free": {"rev-vdW-DF2": [-19.9, -17.2, -15.3], "r²SCAN+rVV10": [-16.6, -14.5, -13.0], "optB88-vdW": [-16.7, -14.6, -13.1], "RPBE": [-40.7, -34.4, -29.9], "range": [24.1, 19.9, 16.9], "range_without_RPBE": [3.3, 2.7, 2.3]}}}, "in_rev-vdW-DF2": {"apart": {"Rh(cod)(Cp)*": "it lies clear of the slab"}, "along_the_path": {"before": {"eV_against_the_top_on_the_structures_mesh": -1.89, "parting_Rh1–C24_Å": 2.2, "bonded": "it lies clear of the slab"}, "top": {"eV_against_the_top_on_the_structures_mesh": 0.0, "parting_Rh1–C24_Å": 2.62, "bonded": "Rh to 1 Rh"}, "after": {"eV_against_the_top_on_the_structures_mesh": -0.79, "parting_Rh1–C24_Å": 3.52, "bonded": "Rh to 3 Rh; C to 1 Rh"}}, "at_the_top": {"bonds_to_the_slab_Å": {"Rh1–Rh(s)": [3.0]}, "own_bonds_Å": {"Rh1–C2": 2.1, "Rh1–C4": 2.12, "C2–C4": 1.42, "C4–C6": 1.52, "C6–C9": 1.54, "Rh1–C12": 2.14, "C9–C12": 1.51, "Rh1–C14": 2.16, "C12–C14": 1.42, "C14–C16": 1.52, "C2–C19": 1.51, "C16–C19": 1.54, "C22–C24": 1.43, "C24–C26": 1.43, "C26–C28": 1.41, "C22–C30": 1.41, "C28–C30": 1.42}, "bader_charge_e": -0.15, "bader_charges_e": {"Rh1": 0.38, "C2": -0.08, "C4": -0.11, "C6": 0.04, "C9": 0.05, "C12": -0.07, "C14": -0.08, "C16": 0.05, "C19": 0.05, "C22": -0.08, "C24": -0.15, "C26": -0.09, "C28": -0.11, "C30": -0.07}, "work_function_eV": {"the_layer_alone": 3.68, "with_it": 3.88}, "wavenumbers_cm-1": "56i 33 47 63 78 86 90 101 127 142 154 176 202 206 248 283 329 350 378 451 471 503 514 567 590 601 669 676 686 699 777 784 788 810 817 820 821 831 864 871 882 946 964 974 977 992 1006 1035 1047 1059 1073 1082 1120 1128 1154 1168 1197 1210 1227 1252 1276 1280 1308 1309 1314 1326 1341 1367 1414 1417 1426 1433 1441 1448 1456 1470 2892 2902 2932 2937 2937 2949 2954 2963 2976 2979 2989 3057 3062 3091 3106 3122 3131", "to_the_nearest_spectators_Å": ["H11–H(l) 1.93", "C28–H(l) 2.02", "H23–H(l) 2.06"], "structure_Å": "Rh1 0.00 0.00 2.93; C2 -0.66 -1.96 3.27; H3 -1.32 -2.21 2.42; C4 0.74 -1.98 3.01; H5 1.04 -2.20 1.98; C6 1.82 -2.27 4.03; H7 2.63 -2.84 3.55; H8 1.44 -2.91 4.84; C9 2.39 -0.96 4.61; H10 2.77 -1.10 5.64; H11 3.26 -0.62 4.02; C12 1.34 0.13 4.59; H13 1.76 1.15 4.61; C14 0.03 -0.03 5.10; H15 -0.47 0.88 5.44; C16 -0.53 -1.30 5.70; H17 0.28 -1.90 6.15; H18 -1.21 -1.05 6.52; C19 -1.28 -2.12 4.63; H20 -1.33 -3.19 4.91; H21 -2.32 -1.77 4.57; C22 -1.03 3.71 3.05; H23 -0.21 4.29 2.63; C24 -0.89 2.39 3.56; H25 0.10 2.02 3.84; C26 -2.14 2.02 4.14; H27 -2.38 1.09 4.66; C28 -3.03 3.10 3.97; H29 -4.06 3.13 4.33; C30 -2.33 4.15 3.33; H31 -2.77 5.12 3.08; Rh(s) -0.96 -0.25 0.11; H(l) 3.06 -0.97 2.13; H(l) -3.76 2.95 2.09; H(l) -1.15 6.06 2.14"}}, "notes": ["Rh(cod)(Cp)* is bound differently on the clean face (C to 1 Rh (×5)), so the two faces' values are of unlike states.", "The clean face's top is no saddle.", "In RPBE the reactant lies above the free molecule at this structure, so barriers and rates from that state mean little there."], "run_times": ["a search for a fragment's layers with the learned potential PET-MAD (162 atoms): 2,649 s on 16 vCPUs (AMD EPYC).", "anneals by molecular dynamics, and relaxations with a learned potential, and not DFT (118 atoms): 111 s on one shared H100.", "relaxations with a learned potential, and not DFT (118 atoms): 1 s on one shared H100.", "rev-vdW-DF2 relaxation of a slab in our DFT code, 4 runs (118 atoms): 83 to 121 s each on 16 vCPUs (AMD EPYC).", "rev-vdW-DF2 single point on a slab in our DFT code, with a search for lower electronic states, 4 runs (118 to 149 atoms): 78 to 1,152 s each on 16 vCPUs (AMD EPYC).", "a search for a fragment's poses with the learned potential PET-MAD (131 atoms): 1,422 s on 16 vCPUs (AMD EPYC).", "a search for a step's saddles with the learned potential PET-MAD, 2 runs (131 to 149 atoms): 4,294 to 14,907 s each on 16 vCPUs (AMD EPYC, Intel Xeon).", "a search for a fragment's poses among spectators with the learned potential PET-MAD (149 atoms): 776 s on 16 vCPUs (AMD EPYC).", "rev-vdW-DF2 search for a saddle and its ends in our DFT code, with the learned potential PET-MAD choosing the steps, 2 runs (149 atoms): 3,614 to 40,060 s each on 16 vCPUs (Intel Xeon).", "r²SCAN+rVV10 single point on a slab in our DFT code, with a search for lower electronic states, 2 runs (118 to 149 atoms): 411 to 527 s each on 16 vCPUs (AMD EPYC).", "optB88-vdW single point on a slab in our DFT code, with a search for lower electronic states, 2 runs (118 to 149 atoms): 148 to 290 s each on 16 vCPUs (AMD EPYC, Intel Xeon).", "RPBE single point on a slab in our DFT code, with a search for lower electronic states, 2 runs (118 to 149 atoms): 116 to 122 s each on 16 vCPUs (AMD EPYC).", "rev-vdW-DF2 relaxation of a held top in our DFT code, with the learned potential PET-MAD choosing the steps (149 atoms): 215 s on 16 vCPUs (AMD EPYC).", "rev-vdW-DF2 force constants of an adsorbate by finite differences in our DFT code, 6 runs (149 atoms): 1,240 to 2,831 s each on 16 vCPUs (AMD EPYC, Intel Xeon)."]}